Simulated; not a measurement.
{"material": "monolayer WSSe (S side down) on Ti(11-20)", "family": "contacts to monolayer semiconductors", "design": {"channel": "S-down-WSSe", "contact": "Ti", "face": "(11-20)"}, "system": "monolayer WSSe (S side down) on Ti(11-20)", "channel": "WSSe (S side down)", "contact": "Ti", "contact_structure": "hcp", "contact_face": "(11-20)", "method": "One unstrained sheet on a slab of the contact, relaxed in r²SCAN+rVV10 by our DFT code, with 0.1 eV of Gaussian smearing, from a structure that the learned potential PET-MAD had chosen and relaxed. The free sheet's HSE06 band edges, with spin–orbit shifts from r²SCAN in VASP, are placed by the electrostatic potential at the sheet's innermost atoms. The values are the cells' weighted mean.", "check_against_measurements": {"summary": "Against published spectra of 18 monolayers on clean conductors (such as those of Bruix et al.), hole barriers were 0.20 eV off (root mean square, and 0.64 at worst), and the change from one channel to another 0.13 eV off, while three monolayer transistors' electron barriers (Xing et al. and Liu et al.) were 0.16 to 0.63 eV under the calculated ones. The change from one contact to another is much less sure: in those spectra it was 0.23 eV off, no better than predicting no change (0.20), and in devices, mostly of thicker flakes that were calculated as one sheet, it was 0.34 eV off against 0.42, a gain that rests on one laboratory's series, with only 5 of 14 large calculated changes measured at half their size or more. One more measured contact gave no result, as its relaxation didn't settle. A later comparison, with one spectrum each of MoSSe, WSSe, PtTe₂, phosphorene, arsenene and PbI₂ (such as that of Sakano et al.), was worse: their hole barriers were 0.38 eV off (0.73 for phosphorene), and a change of channel 0.41 eV, against 0.73 for predicting none. Beyond those, only the dichalcogenides of Mo and W, PtSe₂, InSe and GaSe were compared. The other properties, the metallic compounds and most of the other contacts weren't.", "properties": {"electron barrier": {"bar": "missed, with an error of 0.23 eV in a change of contact in spectra, against 0.20 for predicting no change, though it met the bar in devices and, over all the spectra, for a change of channel", "least_change_taken_as_resolved": "0.45 eV"}, "hole barrier": {"bar": "missed, with an error of 0.23 eV in a change of contact in spectra, against 0.20 for predicting no change, though it met the bar in devices and, over all the spectra, for a change of channel", "least_change_taken_as_resolved": "0.45 eV"}}, "failed": {"a barrier's change between two contacts, against spectra": "an error in a change of 0.23 eV, against a bar of 0.40 and 0.20 for predicting no change, though it beat that against devices"}}, "limits": "This is an ideal, clean and static contact to an undoped sheet, unlike a metal that is evaporated straight onto one. The free sheet's edges are moved rigidly, which leaves out the contact's screening of the gap and the mixing of their states. Barriers read from transistors can be far lower. Only pure Fe, Co and Ni have spin, and no charge density wave is looked for, though a contact's free top layer can relax into one. The sheet can shift one thin slab's work function by up to about 0.3 eV.", "notes": ["its edges are moved with the potential at its middle, so once carriers enter a band that lies on one side, the barriers can be off by about 0.3 eV"], "caution": "Some of these results are doubtful; see the notes after them.", "definitions": "The electron barrier is the sheet's conduction edge less the Fermi level, and the hole barrier the Fermi level less its valence edge. The spacing is between the two facing planes of atoms. The work of separation parts the two without letting either relax.", "free_sheet": {"structure": "Janus 2H", "lattice_A": [3.233, 3.233], "ionisation_energy_eV": 5.964, "electron_affinity_eV": 4.034}, "values": {"electron_barrier_eV": 0.849, "hole_barrier_eV": 1.081, "work_function_of_slab_underside_eV": 3.327, "vacuum_level_change_on_adding_sheet_eV": 0.77, "rigid_work_of_separation_J_per_m2": 3.497, "spacing_between_outer_planes_A": 1.687}, "cells": [{"contact_thickness": "6 planes", "contact_strains": [0.0268, 0.0023], "area_A2": 144.83, "weight": 0.5, "values": {"electron_barrier_eV": 0.849, "hole_barrier_eV": 1.081, "work_function_of_slab_underside_eV": 3.322, "vacuum_level_change_on_adding_sheet_eV": 0.775, "rigid_work_of_separation_J_per_m2": 3.499, "spacing_between_outer_planes_A": 1.687}, "largest_force_eV_per_A": 0.032, "structure_from_learned_potential": {"cell_A": [[-9.699, 5.6, 0.0], [-11.315, -8.4, 0.0], [0.0, 0.0, 26.515]], "symbols": ["W", "S", "Se", "W", "S", "Se", "W", "S", "Se", "W", "S", "Se", "W", "S", "Se", "W", "S", "Se", "W", "S", "Se", "W", "S", "Se", "W", "S", "Se", "W", "S", "Se", "W", "S", "Se", "W", "S", "Se", "W", "S", "Se", "W", "S", "Se", "W", "S", "Se", "W", "S", "Se", "Ti", "Ti", "Ti", "Ti", "Ti", "Ti", "Ti", "Ti", "Ti", "Ti", "Ti", "Ti", "Ti", "Ti", "Ti", "Ti", "Ti", "Ti", "Ti", "Ti", "Ti", "Ti", "Ti", "Ti", "Ti", "Ti", "Ti", "Ti", "Ti", "Ti", "Ti", "Ti", "Ti", "Ti", "Ti", "Ti", "Ti", "Ti", "Ti", "Ti", "Ti", "Ti", "Ti", "Ti", "Ti", "Ti", "Ti", "Ti", "Ti", "Ti", "Ti", "Ti", "Ti", "Ti", "Ti", "Ti", "Ti", "Ti", "Ti", "Ti", "Ti", "Ti", "Ti", "Ti", "Ti", "Ti", "Ti", "Ti", "Ti", "Ti", "Ti", "Ti"], "positions_A": [[-33.498, -7.598, 17.8], [-33.469, -5.821, 16.161], [-33.587, -5.746, 19.491], [-28.866, -10.354, 17.702], [-28.801, -8.501, 16.2], [-28.683, -8.565, 19.433], [-30.371, -7.664, 17.816], [-30.43, -5.852, 16.22], [-30.304, -5.759, 19.469], [-31.968, -4.851, 17.794], [-31.976, -3.021, 16.202], [-31.949, -2.926, 19.414], [-25.38, -10.36, 17.704], [-25.444, -8.491, 16.053], [-25.481, -8.52, 19.394], [-27.09, -7.612, 17.675], [-27.124, -5.727, 16.023], [-27.081, -5.741, 19.348], [-28.743, -4.838, 17.698], [-28.755, -2.985, 16.068], [-28.695, -2.952, 19.35], [-23.878, -7.6, 17.688], [-23.826, -5.771, 16.102], [-23.855, -5.73, 19.371], [-25.459, -4.835, 17.639], [-25.371, -2.961, 16.052], [-25.46, -2.968, 19.333], [-27.078, -2.038, 17.643], [-27.075, -0.191, 16.01], [-27.103, -0.187, 19.363], [-20.646, -7.622, 17.684], [-20.667, -5.76, 16.057], [-20.607, -5.763, 19.368], [-22.221, -4.84, 17.672], [-22.139, -2.941, 16.213], [-22.179, -2.941, 19.343], [-23.811, -2.002, 17.69], [-23.764, -0.118, 16.247], [-23.885, -0.146, 19.4], [-19.004, -4.881, 17.655], [-18.682, -2.957, 14.962], [-19.053, -3.011, 19.368], [-20.538, -1.912, 17.716], [-20.806, -0.348, 14.931], [-20.633, -0.179, 19.515], [-15.815, -4.866, 17.673], [-15.775, -2.865, 16.285], [-15.814, -2.928, 19.304], [-9.438, 0.67, 14.498], [-6.066, 0.562, 14.492], [0.095, 0.155, 14.137], [-16.322, -3.222, 13.999], [-10.944, -3.675, 14.198], [-6.119, -4.69, 14.424], [-7.913, -2.016, 14.536], [-4.401, -2.089, 14.406], [-7.781, 3.163, 14.315], [-14.431, -5.36, 13.874], [-8.868, -6.233, 14.143], [-13.878, -1.879, 14.413], [-13.049, 1.142, 12.85], [-7.717, 0.77, 12.498], [-2.682, 0.213, 12.78], [-18.483, -3.035, 12.491], [-13.181, -3.45, 12.431], [-8.226, -3.997, 12.576], [-11.233, -1.254, 12.777], [-6.23, -1.727, 12.512], [-10.721, 3.279, 12.818], [-5.663, 2.821, 12.574], [-11.936, -5.968, 12.643], [-16.441, -0.874, 12.491], [-5.658, -4.2, 11.265], [-10.238, 0.933, 11.265], [-5.119, 0.467, 11.265], [0.0, 0.0, 11.265], [-15.896, -3.266, 11.265], [-10.777, -3.733, 11.265], [-13.92, -1.089, 11.265], [-8.801, -1.556, 11.265], [-3.682, -2.022, 11.265], [-8.262, 3.111, 11.265], [-14.459, -5.755, 11.265], [-9.34, -6.222, 11.265], [-8.217, -3.966, 9.759], [-12.797, 1.167, 9.759], [-7.678, 0.7, 9.759], [-2.56, 0.233, 9.759], [-18.455, -3.033, 9.759], [-13.336, -3.5, 9.759], [-16.479, -0.856, 9.759], [-11.36, -1.322, 9.759], [-6.242, -1.789, 9.759], [-10.822, 3.344, 9.759], [-5.703, 2.878, 9.759], [-11.899, -5.989, 9.759], [-10.777, -3.733, 8.329], [-5.658, -4.2, 8.329], [-10.238, 0.933, 8.329], [-5.119, 0.467, 8.329], [0.0, 0.0, 8.329], [-15.896, -3.266, 8.329], [-9.34, -6.222, 8.329], [-13.92, -1.089, 8.329], [-8.801, -1.556, 8.329], [-3.682, -2.022, 8.329], [-8.262, 3.111, 8.329], [-14.459, -5.755, 8.329], [-13.336, -3.5, 7.0], [-8.217, -3.966, 7.0], [-12.797, 1.167, 7.0], [-7.678, 0.7, 7.0], [-2.56, 0.233, 7.0], [-18.455, -3.033, 7.0], [-11.899, -5.989, 7.0], [-16.479, -0.856, 7.0], [-11.36, -1.322, 7.0], [-6.242, -1.789, 7.0], [-10.822, 3.344, 7.0], [-5.703, 2.878, 7.0]]}, "structure_after_dft": {"cell_A": [[-9.699, 5.6, 0.0], [-11.315, -8.4, 0.0], [0.0, 0.0, 26.515]], "symbols": ["W", "S", "Se", "W", "S", "Se", "W", "S", "Se", "W", "S", "Se", "W", "S", "Se", "W", "S", "Se", "W", "S", "Se", "W", "S", "Se", "W", "S", "Se", "W", "S", "Se", "W", "S", "Se", "W", "S", "Se", "W", "S", "Se", "W", "S", "Se", "W", "S", "Se", "W", "S", "Se", "Ti", "Ti", "Ti", "Ti", "Ti", "Ti", "Ti", "Ti", "Ti", "Ti", "Ti", "Ti", "Ti", "Ti", "Ti", "Ti", "Ti", "Ti", "Ti", "Ti", "Ti", "Ti", "Ti", "Ti", "Ti", "Ti", "Ti", "Ti", "Ti", "Ti", "Ti", "Ti", "Ti", "Ti", "Ti", "Ti", "Ti", "Ti", "Ti", "Ti", "Ti", "Ti", "Ti", "Ti", "Ti", "Ti", "Ti", "Ti", "Ti", "Ti", "Ti", "Ti", "Ti", "Ti", "Ti", "Ti", "Ti", "Ti", "Ti", "Ti", "Ti", "Ti", "Ti", "Ti", "Ti", "Ti", "Ti", "Ti", "Ti", "Ti", "Ti", "Ti"], "positions_A": [[-33.389, -7.644, 17.793], [-33.462, -5.86, 16.136], [-33.553, -5.789, 19.45], [-28.77, -10.445, 17.806], [-28.781, -8.664, 16.192], [-28.614, -8.586, 19.45], [-30.32, -7.813, 17.815], [-30.426, -5.942, 16.219], [-30.271, -5.815, 19.39], [-31.963, -4.821, 17.762], [-31.945, -3.069, 16.115], [-31.902, -2.968, 19.435], [-25.402, -10.44, 17.696], [-25.411, -8.538, 16.03], [-25.444, -8.572, 19.356], [-27.059, -7.669, 17.649], [-27.084, -5.793, 15.946], [-27.038, -5.783, 19.292], [-28.678, -4.884, 17.641], [-28.721, -3.008, 15.991], [-28.665, -3.028, 19.315], [-23.795, -7.68, 17.681], [-23.758, -5.806, 16.09], [-23.844, -5.784, 19.335], [-25.436, -4.841, 17.6], [-25.242, -2.966, 15.947], [-25.417, -3.034, 19.342], [-27.021, -2.131, 17.649], [-27.051, -0.239, 16.106], [-27.054, -0.288, 19.387], [-20.628, -7.692, 17.676], [-20.582, -5.76, 16.105], [-20.57, -5.838, 19.383], [-22.164, -4.84, 17.706], [-22.026, -2.956, 16.227], [-22.14, -3.013, 19.439], [-23.743, -2.103, 17.716], [-23.711, -0.183, 16.286], [-23.786, -0.204, 19.402], [-18.943, -4.905, 17.73], [-18.691, -2.978, 14.809], [-18.953, -3.089, 19.496], [-20.464, -2.045, 17.829], [-20.857, -0.332, 14.818], [-20.578, -0.24, 19.551], [-15.766, -4.906, 17.723], [-15.804, -2.976, 16.251], [-15.73, -2.998, 19.385], [-9.415, 0.68, 14.502], [-5.972, 0.607, 14.471], [0.022, 0.152, 14.048], [-16.257, -3.303, 13.929], [-10.992, -3.635, 14.158], [-6.14, -4.748, 14.404], [-7.953, -2.052, 14.537], [-4.27, -2.107, 14.405], [-7.742, 3.127, 14.268], [-14.457, -5.48, 13.891], [-8.894, -6.242, 14.115], [-13.953, -1.926, 14.479], [-13.086, 1.173, 12.825], [-7.718, 0.728, 12.507], [-2.62, 0.224, 12.718], [-18.468, -3.054, 12.431], [-13.2, -3.447, 12.487], [-8.187, -3.991, 12.571], [-11.246, -1.219, 12.742], [-6.197, -1.736, 12.557], [-10.719, 3.277, 12.792], [-5.698, 2.826, 12.511], [-11.978, -5.953, 12.598], [-16.409, -0.898, 12.508], [-5.658, -4.2, 11.237], [-10.238, 0.933, 11.237], [-5.119, 0.467, 11.237], [0.0, 0.0, 11.237], [-15.896, -3.266, 11.237], [-10.777, -3.733, 11.237], [-13.92, -1.089, 11.237], [-8.801, -1.556, 11.237], [-3.682, -2.022, 11.237], [-8.262, 3.111, 11.237], [-14.459, -5.755, 11.237], [-9.34, -6.222, 11.237], [-8.217, -3.966, 9.78], [-12.797, 1.167, 9.78], [-7.678, 0.7, 9.78], [-2.56, 0.233, 9.78], [-18.455, -3.033, 9.78], [-13.336, -3.5, 9.78], [-16.479, -0.856, 9.78], [-11.36, -1.322, 9.78], [-6.242, -1.789, 9.78], [-10.822, 3.344, 9.78], [-5.703, 2.878, 9.78], [-11.899, -5.989, 9.78], [-10.777, -3.733, 8.364], [-5.658, -4.2, 8.364], [-10.238, 0.933, 8.364], [-5.119, 0.467, 8.364], [0.0, 0.0, 8.364], [-15.896, -3.266, 8.364], [-9.34, -6.222, 8.364], [-13.92, -1.089, 8.364], [-8.801, -1.556, 8.364], [-3.682, -2.022, 8.364], [-8.262, 3.111, 8.364], [-14.459, -5.755, 8.364], [-13.336, -3.5, 7.024], [-8.217, -3.966, 7.024], [-12.797, 1.167, 7.024], [-7.678, 0.7, 7.024], [-2.56, 0.233, 7.024], [-18.455, -3.033, 7.024], [-11.899, -5.989, 7.024], [-16.479, -0.856, 7.024], [-11.36, -1.322, 7.024], [-6.242, -1.789, 7.024], [-10.822, 3.344, 7.024], [-5.703, 2.878, 7.024]]}}, {"contact_thickness": "7 planes", "contact_strains": [0.0268, 0.0023], "area_A2": 144.83, "weight": 0.5, "values": {"electron_barrier_eV": 0.849, "hole_barrier_eV": 1.081, "work_function_of_slab_underside_eV": 3.332, "vacuum_level_change_on_adding_sheet_eV": 0.765, "rigid_work_of_separation_J_per_m2": 3.495, "spacing_between_outer_planes_A": 1.687}, "largest_force_eV_per_A": 0.022, "structure_from_learned_potential": {"cell_A": [[-9.699, 5.6, 0.0], [-11.315, -8.4, 0.0], [0.0, 0.0, 27.956]], "symbols": ["W", "S", "Se", "W", "S", "Se", "W", "S", "Se", "W", "S", "Se", "W", "S", "Se", "W", "S", "Se", "W", "S", "Se", "W", "S", "Se", "W", "S", "Se", "W", "S", "Se", "W", "S", "Se", "W", "S", "Se", "W", "S", "Se", "W", "S", "Se", "W", "S", "Se", "W", "S", "Se", "Ti", "Ti", "Ti", "Ti", "Ti", "Ti", "Ti", "Ti", "Ti", "Ti", "Ti", "Ti", "Ti", "Ti", "Ti", "Ti", "Ti", "Ti", "Ti", "Ti", "Ti", "Ti", "Ti", "Ti", "Ti", "Ti", "Ti", "Ti", "Ti", "Ti", "Ti", "Ti", "Ti", "Ti", "Ti", "Ti", "Ti", "Ti", "Ti", "Ti", "Ti", "Ti", "Ti", "Ti", "Ti", "Ti", "Ti", "Ti", "Ti", "Ti", "Ti", "Ti", "Ti", "Ti", "Ti", "Ti", "Ti", "Ti", "Ti", "Ti", "Ti", "Ti", "Ti", "Ti", "Ti", "Ti", "Ti", "Ti", "Ti", "Ti", "Ti", "Ti", "Ti", "Ti", "Ti", "Ti", "Ti", "Ti", "Ti", "Ti", "Ti", "Ti", "Ti", "Ti"], "positions_A": [[-33.467, -7.619, 19.226], [-33.457, -5.827, 17.594], [-33.58, -5.778, 20.933], [-28.908, -10.412, 19.094], [-28.782, -8.501, 17.657], [-28.691, -8.605, 20.82], [-30.4, -7.675, 19.242], [-30.429, -5.852, 17.661], [-30.302, -5.791, 20.912], [-31.961, -4.871, 19.244], [-31.973, -3.023, 17.667], [-31.948, -2.942, 20.867], [-25.337, -10.343, 19.141], [-25.429, -8.486, 17.48], [-25.486, -8.535, 20.856], [-27.061, -7.615, 19.114], [-27.123, -5.727, 17.471], [-27.09, -5.759, 20.799], [-28.745, -4.851, 19.144], [-28.759, -2.988, 17.521], [-28.689, -2.968, 20.801], [-23.889, -7.611, 19.149], [-23.818, -5.781, 17.562], [-23.863, -5.748, 20.842], [-25.456, -4.858, 19.096], [-25.374, -2.98, 17.513], [-25.465, -2.983, 20.777], [-27.084, -2.039, 19.091], [-27.065, -0.196, 17.398], [-27.095, -0.212, 20.827], [-20.639, -7.632, 19.143], [-20.665, -5.761, 17.54], [-20.603, -5.774, 20.826], [-22.23, -4.841, 19.144], [-22.144, -2.963, 17.668], [-22.195, -2.96, 20.83], [-23.806, -2.025, 19.146], [-23.761, -0.142, 17.698], [-23.879, -0.15, 20.824], [-18.981, -4.899, 19.115], [-18.721, -2.927, 16.501], [-19.031, -3.047, 20.842], [-20.543, -1.985, 19.191], [-20.825, -0.321, 16.384], [-20.628, -0.216, 20.956], [-15.839, -4.906, 19.102], [-15.736, -2.877, 17.746], [-15.814, -2.936, 20.704], [-9.448, 0.683, 15.959], [-6.068, 0.544, 15.944], [0.076, 0.188, 15.606], [-16.368, -3.237, 15.498], [-10.933, -3.659, 15.642], [-6.106, -4.683, 15.869], [-7.92, -2.015, 15.986], [-4.39, -2.103, 15.856], [-7.813, 3.19, 15.781], [-14.425, -5.346, 15.332], [-8.878, -6.207, 15.615], [-13.907, -1.89, 15.864], [-13.044, 1.14, 14.303], [-7.722, 0.775, 13.965], [-2.689, 0.22, 14.234], [-18.496, -3.017, 13.988], [-13.186, -3.444, 13.885], [-8.23, -3.997, 14.032], [-11.229, -1.254, 14.221], [-6.228, -1.734, 13.974], [-10.713, 3.29, 14.262], [-5.66, 2.82, 14.071], [-11.93, -5.954, 14.088], [-16.435, -0.887, 13.972], [-5.658, -4.2, 12.727], [-10.238, 0.933, 12.727], [-5.119, 0.467, 12.727], [0.0, 0.0, 12.727], [-15.896, -3.266, 12.727], [-10.777, -3.733, 12.727], [-13.92, -1.089, 12.727], [-8.801, -1.556, 12.727], [-3.682, -2.022, 12.727], [-8.262, 3.111, 12.727], [-14.459, -5.755, 12.727], [-9.34, -6.222, 12.727], [-8.217, -3.966, 11.244], [-12.797, 1.167, 11.244], [-7.678, 0.7, 11.244], [-2.56, 0.233, 11.244], [-18.455, -3.033, 11.244], [-13.336, -3.5, 11.244], [-16.479, -0.856, 11.244], [-11.36, -1.322, 11.244], [-6.242, -1.789, 11.244], [-10.822, 3.344, 11.244], [-5.703, 2.878, 11.244], [-11.899, -5.989, 11.244], [-10.777, -3.733, 9.758], [-5.658, -4.2, 9.758], [-10.238, 0.933, 9.758], [-5.119, 0.467, 9.758], [0.0, 0.0, 9.758], [-15.896, -3.266, 9.758], [-9.34, -6.222, 9.758], [-13.92, -1.089, 9.758], [-8.801, -1.556, 9.758], [-3.682, -2.022, 9.758], [-8.262, 3.111, 9.758], [-14.459, -5.755, 9.758], [-13.336, -3.5, 8.331], [-8.217, -3.966, 8.331], [-12.797, 1.167, 8.331], [-7.678, 0.7, 8.331], [-2.56, 0.233, 8.331], [-18.455, -3.033, 8.331], [-11.899, -5.989, 8.331], [-16.479, -0.856, 8.331], [-11.36, -1.322, 8.331], [-6.242, -1.789, 8.331], [-10.822, 3.344, 8.331], [-5.703, 2.878, 8.331], [-15.896, -3.266, 7.0], [-10.777, -3.733, 7.0], [-5.658, -4.2, 7.0], [-10.238, 0.933, 7.0], [-5.119, 0.467, 7.0], [0.0, 0.0, 7.0], [-14.459, -5.755, 7.0], [-9.34, -6.222, 7.0], [-13.92, -1.089, 7.0], [-8.801, -1.556, 7.0], [-3.682, -2.022, 7.0], [-8.262, 3.111, 7.0]]}, "structure_after_dft": {"cell_A": [[-9.699, 5.6, 0.0], [-11.315, -8.4, 0.0], [0.0, 0.0, 27.956]], "symbols": ["W", "S", "Se", "W", "S", "Se", "W", "S", "Se", "W", "S", "Se", "W", "S", "Se", "W", "S", "Se", "W", "S", "Se", "W", "S", "Se", "W", "S", "Se", "W", "S", "Se", "W", "S", "Se", "W", "S", "Se", "W", "S", "Se", "W", "S", "Se", "W", "S", "Se", "W", "S", "Se", "Ti", "Ti", "Ti", "Ti", "Ti", "Ti", "Ti", "Ti", "Ti", "Ti", "Ti", "Ti", "Ti", "Ti", "Ti", "Ti", "Ti", "Ti", "Ti", "Ti", "Ti", "Ti", "Ti", "Ti", "Ti", "Ti", "Ti", "Ti", "Ti", "Ti", "Ti", "Ti", "Ti", "Ti", "Ti", "Ti", "Ti", "Ti", "Ti", "Ti", "Ti", "Ti", "Ti", "Ti", "Ti", "Ti", "Ti", "Ti", "Ti", "Ti", "Ti", "Ti", "Ti", "Ti", "Ti", "Ti", "Ti", "Ti", "Ti", "Ti", "Ti", "Ti", "Ti", "Ti", "Ti", "Ti", "Ti", "Ti", "Ti", "Ti", "Ti", "Ti", "Ti", "Ti", "Ti", "Ti", "Ti", "Ti", "Ti", "Ti", "Ti", "Ti", "Ti", "Ti"], "positions_A": [[-33.394, -7.656, 19.246], [-33.465, -5.87, 17.591], [-33.558, -5.798, 20.902], [-28.773, -10.448, 19.26], [-28.788, -8.671, 17.642], [-28.617, -8.595, 20.909], [-30.32, -7.82, 19.273], [-30.429, -5.951, 17.673], [-30.275, -5.821, 20.848], [-31.965, -4.831, 19.217], [-31.95, -3.081, 17.566], [-31.906, -2.977, 20.889], [-25.408, -10.448, 19.149], [-25.417, -8.547, 17.483], [-25.447, -8.581, 20.809], [-27.066, -7.681, 19.104], [-27.089, -5.804, 17.404], [-27.041, -5.792, 20.745], [-28.683, -4.893, 19.097], [-28.724, -3.019, 17.445], [-28.666, -3.034, 20.767], [-23.798, -7.69, 19.133], [-23.764, -5.817, 17.54], [-23.846, -5.793, 20.787], [-25.438, -4.851, 19.052], [-25.246, -2.977, 17.4], [-25.421, -3.042, 20.793], [-27.024, -2.138, 19.098], [-27.051, -0.247, 17.546], [-27.058, -0.296, 20.835], [-20.632, -7.703, 19.128], [-20.588, -5.773, 17.555], [-20.573, -5.846, 20.83], [-22.169, -4.851, 19.155], [-22.028, -2.965, 17.678], [-22.141, -3.021, 20.884], [-23.748, -2.111, 19.165], [-23.714, -0.193, 17.737], [-23.792, -0.214, 20.853], [-18.945, -4.918, 19.175], [-18.701, -2.983, 16.257], [-18.959, -3.1, 20.941], [-20.464, -2.046, 19.276], [-20.862, -0.336, 16.273], [-20.582, -0.249, 21.004], [-15.77, -4.915, 19.171], [-15.81, -2.982, 17.703], [-15.735, -3.009, 20.837], [-9.42, 0.663, 15.955], [-5.976, 0.588, 15.923], [0.014, 0.145, 15.495], [-16.256, -3.295, 15.377], [-10.994, -3.637, 15.614], [-6.144, -4.754, 15.857], [-7.955, -2.062, 15.991], [-4.279, -2.119, 15.857], [-7.752, 3.122, 15.718], [-14.449, -5.468, 15.346], [-8.9, -6.245, 15.564], [-13.949, -1.93, 15.926], [-13.09, 1.17, 14.29], [-7.713, 0.725, 13.965], [-2.622, 0.222, 14.177], [-18.464, -3.06, 13.885], [-13.19, -3.446, 13.934], [-8.187, -3.994, 14.023], [-11.252, -1.213, 14.2], [-6.203, -1.735, 14.012], [-10.728, 3.274, 14.253], [-5.692, 2.823, 13.972], [-11.98, -5.953, 14.052], [-16.418, -0.895, 13.961], [-5.658, -4.2, 12.696], [-10.238, 0.933, 12.696], [-5.119, 0.467, 12.696], [0.0, 0.0, 12.696], [-15.896, -3.266, 12.696], [-10.777, -3.733, 12.696], [-13.92, -1.089, 12.696], [-8.801, -1.556, 12.696], [-3.682, -2.022, 12.696], [-8.262, 3.111, 12.696], [-14.459, -5.755, 12.696], [-9.34, -6.222, 12.696], [-8.217, -3.966, 11.228], [-12.797, 1.167, 11.228], [-7.678, 0.7, 11.228], [-2.56, 0.233, 11.228], [-18.455, -3.033, 11.228], [-13.336, -3.5, 11.228], [-16.479, -0.856, 11.228], [-11.36, -1.322, 11.228], [-6.242, -1.789, 11.228], [-10.822, 3.344, 11.228], [-5.703, 2.878, 11.228], [-11.899, -5.989, 11.228], [-10.777, -3.733, 9.791], [-5.658, -4.2, 9.791], [-10.238, 0.933, 9.791], [-5.119, 0.467, 9.791], [0.0, 0.0, 9.791], [-15.896, -3.266, 9.791], [-9.34, -6.222, 9.791], [-13.92, -1.089, 9.791], [-8.801, -1.556, 9.791], [-3.682, -2.022, 9.791], [-8.262, 3.111, 9.791], [-14.459, -5.755, 9.791], [-13.336, -3.5, 8.363], [-8.217, -3.966, 8.363], [-12.797, 1.167, 8.363], [-7.678, 0.7, 8.363], [-2.56, 0.233, 8.363], [-18.455, -3.033, 8.363], [-11.899, -5.989, 8.363], [-16.479, -0.856, 8.363], [-11.36, -1.322, 8.363], [-6.242, -1.789, 8.363], [-10.822, 3.344, 8.363], [-5.703, 2.878, 8.363], [-15.896, -3.266, 7.027], [-10.777, -3.733, 7.027], [-5.658, -4.2, 7.027], [-10.238, 0.933, 7.027], [-5.119, 0.467, 7.027], [0.0, 0.0, 7.027], [-14.459, -5.755, 7.027], [-9.34, -6.222, 7.027], [-13.92, -1.089, 7.027], [-8.801, -1.556, 7.027], [-3.682, -2.022, 7.027], [-8.262, 3.111, 7.027]]}}], "notes_on_the_results": {"notes": ["in the first cell, the contact's top atoms have rearranged, by up to 1.05 Å over the learned potential's relaxation and DFT's, while the slab's underside was held flat, so the barriers and the step in the vacuum level include any change that this makes in the contact", "in the first cell, the atoms of the sheet's lowest plane lie from 0.54 to 2.02 Å over the contact's top plane, and the barriers are means over places that differ by up to 0.66 eV", "in the second cell, the contact's top atoms have rearranged, by up to 1.05 Å over the learned potential's relaxation and DFT's, while the slab's underside was held flat, so the barriers and the step in the vacuum level include any change that this makes in the contact", "in the second cell, the atoms of the sheet's lowest plane lie from 0.54 to 2.02 Å over the contact's top plane, and the barriers are means over places that differ by up to 0.65 eV", "the sheet is polar, so its ionisation energy and affinity are those of the side that faces the contact; on the free sheet's far side the vacuum level differs from that side's by −0.71 eV, in r²SCAN", "a bond in the sheet has changed by over 10%, so the barriers only say where the free sheet's edges would lie"]}, "run_times": ["starting structure from the learned potential PET-MAD, 2 runs (120 to 132 atoms): 108 to 136 s each on 16 vCPUs (AMD EPYC, Intel Xeon).", "r²SCAN+rVV10 relaxation in our DFT code, 2 runs (120 to 132 atoms): 1,119 to 2,803 s each on 60 vCPUs (AMD EPYC, Intel Xeon).", "r²SCAN+rVV10 single point in our DFT code, 2 runs (120 to 132 atoms): 184 to 201 s each on 60 vCPUs (AMD EPYC, Intel Xeon).", "r²SCAN+rVV10 single points on the whole and its two parts in our DFT code, 2 runs (120 to 132 atoms): 451 to 636 s each on 60 vCPUs (AMD EPYC, Intel Xeon)."]}